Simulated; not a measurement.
{"formula": "Li2FeSiO4", "space_group": "Pmn2_1", "property": "piezoelectric response", "method": {"name": "r²SCAN+U (U = 2.5 eV on Fe), from the Berry phases and stresses of strained cells, the Born charges and the vibrations at Γ, at 0 K, with those charges from Berry phases, and with the electronic permittivity in HSE06, in its magnetic order and averaged over that order's domains", "program": "dft", "known_error": "In our tests of r²SCAN on three crystals like wurtzite, d₃₃ was 2 to 20% from the measured one, and a soft crystal's coefficients, or those whose electrons' and atoms' parts largely cancel, can be much further off; none of those tests was on a magnet."}, "notes": ["Perturbation theory here doesn't take r²SCAN with spin, so the electronic permittivity, on which k² and g rest in part, is HSE06's. In our tests HSE06's electronic permittivity was 5% below the measured one in MnO, and 7 to 25% below PBEsol+U's in four oxides.", "The coefficients are the independent ones of one structural domain, in Voigt's notation, with x along a and y in the plane of a and b. e is for a held strain, and d for a free crystal. Both change sign in the inverted crystal.", "The remaining notes are on the crystal's structure and ground state.", "In our tests on oxides, the gap in r²SCAN with a U missed measured ones by 0.5 eV on average, and was about as often too wide as too narrow.", "r²SCAN+U can choose the wrong magnetic order, or give one to a crystal that really has none."], "caution": "The crystal's structure or ground state is in some doubt; see the notes after the results.", "structure": {"cell": {"a": 6.282, "b": 5.305, "c": 4.926}, "sites": [["Li", "4b", 0.25, 0.1689, 0], ["Fe", "2a", 0, 0.3211, 0.493], ["Si", "2a", 0, 0.6695, 0.0091], ["O", "2a", 0, 0.3737, 0.9115], ["O", "2a", 0, 0.6795, 0.3406], ["O", "4b", 0.2136, 0.8144, 0.898]], "relaxed_in": "r²SCAN+U (U = 2.5 eV on Fe)", "starting_structure": "a measured one from the Crystallography Open Database"}, "values": {"largest_longitudinal_e_C_per_m2": 1.11, "largest_longitudinal_d_pC_per_N": 11.1, "largest_shear_d_pC_per_N": 14.2, "size_of_hydrostatic_d_pC_per_N": 2.3, "largest_longitudinal_g_mV_m_per_N": 134, "largest_thickness_coupling_k2_percent": 11.2, "largest_shear_thickness_coupling_k2_percent": 12.7, "largest_clamped_film_e31f_C_per_m2": 1.07, "largest_harvesting_figure_GPa": 15.4, "e_C_per_m2": {"e15": -0.24, "e24": -0.3, "e31": -0.52, "e32": -0.47, "e33": 1.11}, "d_pC_per_N": {"d15": -4.8, "d24": -8.4, "d31": -3.9, "d32": -4.9, "d33": 11.1}, "elastic_constants_GPa": {"C11": 245, "C12": 75.7, "C13": 73.4, "C22": 142, "C23": 47.5, "C33": 147, "C44": 36.3, "C55": 49.5, "C66": 48.2}}, "ground_state": {"method": "r²SCAN+U", "program": "dft", "energy_above_hull_meV_per_atom": 0, "magnetic_order": "antiferromagnetic"}, "notes_on_the_results": {"notes": ["The longitudinal e is largest in size along c, at +1.11 C/m². Of that, −0.36 comes from the electrons with the atoms held, and +1.47 from the atoms' shifts.", "A plate's most nearly longitudinal thickness vibration has a coupling k² of up to 11.2%, with the plate's normal along c. Along it, the static permittivity with the cell held is 7.5, and the stiffness against stretching is 147 GPa. A shear thickness vibration's k² is up to 12.7%, with the normal along (x, y, z) = (0.53, 0.00, 0.85). Its motion is along (x, y, z) = (0.77, 0.00, −0.64), with an e of 0.73 C/m² in size and a stiffness at zero field of 56.4 GPa. The static permittivity along that normal is 7.2.", "In a film that its substrate holds in the plane, the transverse coefficient e₃₁,f, which is the charge on its faces for a stretch in the plane, is up to 1.07 C/m² in size, with the film's normal along c. With that normal, e₃₁,f is −1.07 C/m² for a stretch along (x, y, z) = (1.00, 0.00, 0.00), against −0.83 for one across that. Of the −1.07, +0.39 comes from the electrons with the atoms held, and −1.46 from the atoms' shifts. The harvesting figure e₃₁,f²/ε is up to 15.4 GPa, with the normal along c, where the film's relative permittivity is 8.5.", "In size, the largest longitudinal d is 11.1 pC/N, along c. The largest voltage coefficient g of a plate with electrodes on its faces, which is d over the free crystal's permittivity, both along its normal, is 134 mV m/N, along c. The largest shear coefficient of any cut is 14.2 pC/N in size, with the field along (x, y, z) = (0.00, 0.53, 0.85), and the shear in a plane that contains the field. The hydrostatic coefficient, which is the polarisation that an equal pressure on all sides gives, is 2.3 pC/N in size. For a field along the polar axis, in whichever sense gives the larger result, the least of the three principal strain coefficients is −4.9 pC/N.", "For comparison, the crystal was relaxed again and calculated wholly in PBEsol, with a U of 3.5 eV on Fe. Its volume there is 0.2% larger. Its gap on the k-mesh is then 2.86 eV. That gives a largest longitudinal e of 1.11 C/m² and d of 12.1 pC/N. That relaxation, and any run in PBEsol with phonons or Berry phases, count in this record's times, but not in its values.", "The remaining notes are on the crystal's structure and ground state.", "The lowest calculated mixture of competing phases rests on the fitted energy of Fe, with which that metal's compounds are usually off by 0.1 eV for each of its atoms, and seldom by over 0.3. Alloys and other metal-rich compounds of Fe are left out in r²SCAN+U, and one of them might lower the mixture."]}, "run_times": {"this_property": ["r²SCAN+U finite-difference Γ-point phonons with their ground state (32 atoms, 32 k-points, spin-polarised): 42 s on one H100 GPU.", "r²SCAN+U single point with Berry-phase polarisation, 45 runs (32 atoms, spin-polarised): from 38 s to 5.6 min (both of those: 45 k-points) on 4 vCPUs, summing to 84 min.", "r²SCAN+U single point with Berry-phase polarisation, 13 runs (32 atoms, 45 k-points, spin-polarised): 18 to 89 s each on 16 vCPUs, summing to 6.7 min.", "HSE06 single point (32 atoms, 8 k-points, spin-polarised): 4.0 min on 16 vCPUs (Intel Xeon).", "HSE06 DFPT permittivity and Born charges with their ground state (32 atoms, 8 k-points, further k-points of its own for the field's response, spin-polarised): 5.5 min on 16 vCPUs (AMD EPYC).", "PBEsol+U single point, 3 runs (32 atoms, spin-polarised): from 18 s (32 k-points) to 80 s (120 k-points) on 4 vCPUs (AMD EPYC 9R45), summing to 1.9 min.", "PBEsol+U search for the lowest filling of the orbitals (32 atoms, 8 k-points, spin-polarised, light settings): 33 s on 4 vCPUs (Intel Xeon 6975P-C).", "PBEsol+U relaxation (32 atoms, 32 k-points, spin-polarised, 6 steps): 49 s on 4 vCPUs (Intel Xeon 6975P-C).", "PBEsol+U single point with band energies, 2 runs (32 atoms, 120 k-points, spin-polarised): 52 s (bands at 5 k-points) and 1.7 min (bands at 91 k-points) on 4 vCPUs.", "PBEsol+U DFPT Γ-point phonons, permittivity and Born charges with their ground state (32 atoms, 48 k-points, 64-point k-mesh for the field's response in a reduced basis, spin-polarised): 5.1 min on one H100 GPU.", "PBEsol+U single point with Berry-phase polarisation, 9 runs (32 atoms, 80 k-points, spin-polarised): 44 to 86 s each on 4 vCPUs, summing to 9.7 min.", "Together these used 11 vCPU-hours and 5.8 min of an H100."]}}